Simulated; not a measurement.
{"formula": "Ag25Bi3O18", "space_group": "P-3", "property": "point defect", "of": {"defect": "Ag vacancy", "site": ["Ag", "1a", 0, 0, 0]}, "method": {"name": "HSE06 supercell at one k-point, with the atoms held where r²SCAN left them after a search in PBEsol, and corrected for its size", "program": "VASP 6.6.1, with our DFT code for the band gap and the permittivities, and pydefect 0.10.1 for the correction", "known_error": "This sort of defect wasn't checked systematically, but donors' levels deeper than 0.1 eV were 0.3 eV from measured ones on average, and anion vacancies' 0.5 eV."}, "notes": ["VASP then ran HSE06 on one of the defect's structures and on the perfect cell, with the atoms held. Those are the states that were stable in r²SCAN or might become so, and the hybrid hasn't tested any other charge. The valence-band top is the perfect cell's highest level, moved by r²SCAN's step from its k-point to the true top, and the gap of 1.1 eV is HSE06's by our DFT code. These values leave out spin–orbit coupling, which hardly changes the ground state's gap.", "The remaining notes are on the crystal's structure and ground state.", "r²SCAN puts Cu's and Ag's filled d levels too high, so such a compound's gap is typically 0.8 to 1.5 eV too narrow, and can close."], "caution": "Some of these results are doubtful; see the notes after them.", "values": {"host_band_gap_eV": 1.1, "stable_charges": [0, -1], "further_charges_may_be_stable": true, "transition_levels": [{"charges": "0/-1", "above_valence_band_eV": null, "below_conduction_band_eV": null}]}, "structure": {"cell": {"a": 11.59, "c": 6.276}, "sites": [["Ag", "1a", 0, 0, 0], ["Ag", "3e", 0.5, 0, 0], ["Ag", "3f", 0.5, 0, 0.5], ["Ag", "6g", 0.0186, 0.2676, 0.1551], ["Ag", "6g", 0.0501, 0.7439, 0.3382], ["Ag", "6g", 0.234, 0.4831, 0.7465], ["Bi", "1b", 0, 0, 0.5], ["Bi", "2d", "1/3", "2/3", 0.2315], ["O", "6g", 0.0756, 0.1715, 0.7032], ["O", "6g", 0.1564, 0.4646, 0.0556], ["O", "6g", 0.1835, 0.6742, 0.4451]], "relaxed_in": "r²SCAN", "starting_structure": "a measured one from the Crystallography Open Database"}, "ground_state": {"method": "r²SCAN", "program": "our DFT code", "energy_above_hull_meV_per_atom": 0, "magnetic_order": "none"}, "notes_on_the_results": {"notes": ["Charges from +3 to −1 were calculated, in a supercell of 92 atoms whose images lie 11.6 Å apart. There, at one mean-value k-point, away from Γ, VASP relaxed 17 defect structures with PBEsol, and then, with r²SCAN, the best at each charge that the defect held. A relaxation stops, often at its first step in the second functional, once it is predicted to gain under 4 meV more in the first or 8 meV in the second, and that gain is counted. One that runs out of steps may have up to 50 meV left. The size correction (after Kumagai and Oba) uses a static permittivity taken as 14.0 to 14.9 by axis. In our DFT code's perturbation theory with r²SCAN a polar vibration is too near zero in frequency to fix the permittivity, and that vibration is taken as real and very soft. That functional gives this crystal a direct gap of only 0.43 eV, so the permittivity is a rough one, from a coarse k-mesh that avoids the points of high symmetry. Of three sites it is on the one that is lowest at a charge of +1, by 0.52 and 0.82 eV in PBEsol. Its other charges were started only there, and on another site its levels may differ. Of the six sites that Ag has, only three were calculated.", "As the Fermi level rises through the gap, the defect's charge goes from 0 to −1. (0/−1) isn't settled: at a charge of 0, its hole might trap itself in so polar a crystal, and no distortion that would trap it was calculated. It isn't known whether the defect can turn positive.", "Counting from the valence-band top, the study from r²SCAN's energies, in the same gap, has (0/−1) not settled.", "At a charge of −1, its 6 nearest O (at first 2.54 Å away) move about 0.05 Å outwards.", "The remaining notes are on the crystal's structure and ground state.", "The ground state's band edges weren't searched for again with spin–orbit coupling, so its gap with that may be too wide."]}, "run_times": {"this_property": ["Our DFT code, r²SCAN single point (46 atoms, 16 k-points): 36 s on 4 vCPUs (Intel Xeon 6975P-C).", "Our DFT code, HSE06 single point with band energies (46 atoms, 9 k-points, bands at 1 k-point): 2.6 min on 32 vCPUs (AMD EPYC).", "Our DFT code, r²SCAN single point with band energies (46 atoms, 36 k-points, bands at 4 k-points): 46 s on 4 vCPUs (AMD EPYC 9R45).", "Our DFT code, r²SCAN DFPT permittivity and Born charges with their ground state (46 atoms, 16 k-points): 35 min on 16 vCPUs (AMD EPYC).", "Our DFT code, r²SCAN DFPT Γ-point phonons with their ground state (46 atoms, 16 k-points): 11 h on 16 vCPUs (AMD EPYC).", "pydefect, finite-size charge corrections, 17 runs: 2 to 3 s each on 4 vCPUs (AMD EPYC), summing to 37 s.", "Its runs, timed or not, include those on the perfect crystal, and the semilocal search for the defect's structures."]}}